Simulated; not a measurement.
{"material": "amorphous AlLaO₃ on GaN", "family": "amorphous insulators on GaN and silicon carbide", "design": {"channel": "GaN", "host": "Al", "guest": "La", "share": 0.5, "nitrogen": 0}, "what": "one periodic stack of amorphous AlLaO₃ and GaN(0001), with two interfaces", "formula": "Al22Ga120La22H18N120O75", "method": "Quenched from the melt with the learned potential PET-MAD, and partly relaxed in r²SCAN with the channel's inner planes held. The barriers use this stack's line-up, HSE06 edges for the channel, and dielectric-dependent PBE0 edges for the vibrating glass. The channel is two mirrored halves, whose backs are capped with hydrogen and face each other across a gap.", "check_against_measurements": {"summary": "Barriers for holes were compared with 18 photoemission values from three groups, mostly of simple oxides on GaN. A change of insulator within one group's values was 0.63 eV off, against 1.03 eV for predicting no change, but among the metal oxides alone it was hardly better than predicting no change. Barriers for electrons failed the same check (1.6 eV off, no better than no change), and oxynitrides, the interface's own dipole and the other properties are unchecked.", "properties": {"barrier for holes": {"bar": "missed, with an error in a change of 0.63 eV, where 0.5 was allowed and predicting no change gives 1.03", "least_change_taken_as_resolved": "0.65 eV"}}, "failed": {"barrier for electrons": "an error in a change of 1.63 eV, against a bar of 0.50 and 1.60 for predicting no change"}}, "known_limit": "Against 12 measured cases on GaN and SiC, ten of this method's conduction edges were within about 0.8 eV, as often high as low. MgO's was about 3 eV too low, and that of an oxide of Al and Ti 1.5 eV too high. So a change in the barrier for electrons between insulators was no better than predicting none.", "caveats": ["By our own rule, a cell is partly crystallised if its cations' strongest Bragg peak is over half a perfect crystal's. Glassy ones have 0.15 to 0.4 of it, and some lie between.", "The hybrid's gaps of these glasses can miss those of real films by about 2 eV either way. Silica's is 9.9 eV against a measured 8.9 (Afanas'ev and Stesmans, 2000), and MgO's barriers on GaN are 2.3 eV for holes and 0.1 for electrons, against a measured 1.2 and 2.8 (Supardan and colleagues, 2019)."], "against_photoemission": "This very pair wasn't compared. In the check's Al₂O₃ on GaN, the insulator's conduction edge over the channel's valence edge is 0.13 eV above the median of 3 series of measurements (whose values span 0.8 eV), and the barrier for holes is within 0.1 eV of the median of 2 series of measurements (whose values span 0.8 eV). In the check's Al₀.₆₄Ti₀.₃₆O₁.₆₈ on GaN, the insulator's conduction edge over the channel's valence edge is 1.55 eV above one group's measured value, and the barrier for holes is 0.66 eV above one group's measured value. In the check's La₂O₃ on GaN, the barrier for holes is 0.97 eV below one group's measured value. This design may miss by another amount.", "quench_ps": 13.8, "partly_crystallised": false, "strongest_bragg_peak_of_the_cations": 0.272, "barriers_ev": {"electrons": 1.845, "holes": 1.146}, "r2scan_gap_at_one_k_point_ev": 2.197, "largest_force_left_ev_angstrom": 0.052, "structure_from_learned_potential": {"lattice_angstrom": [[9.567, 5.524, 0.0], [-9.567, 5.524, 0.0], [0.0, 0.0, 47.074]], "sites_fractional": [["Ga", 0.0032, 0.5048, 0.5957], ["Ga", 0.1739, 0.8361, 0.5978], ["Ga", 0.0006, 0.005, 0.5961], ["Ga", 0.1697, 0.3339, 0.5918], ["Ga", 0.3393, 0.6659, 0.5972], ["Ga", 0.3316, 0.1666, 0.594], ["Ga", 0.4964, 0.4952, 0.5979], ["Ga", 0.6702, 0.8401, 0.5966], ["Ga", 0.5058, 0.9975, 0.5935], ["Ga", 0.6638, 0.3329, 0.5951], ["Ga", 0.8307, 0.665, 0.5992], ["Ga", 0.8375, 0.1761, 0.5945], ["N", 0.1718, 0.6696, 0.5835], ["N", 0.3361, 0.0009, 0.5824], ["N", 0.1649, 0.1645, 0.5807], ["N", 0.3368, 0.5008, 0.5816], ["N", 0.5023, 0.8291, 0.5813], ["N", 0.4984, 0.3341, 0.5816], ["N", 0.6652, 0.6665, 0.5849], ["N", 0.8351, 0.006, 0.5822], ["N", 0.6706, 0.1703, 0.5813], ["N", 0.8347, 0.5028, 0.5832], ["N", 0.0011, 0.8339, 0.5851], ["N", 0.0037, 0.3394, 0.5814], ["Ga", 0.168, 0.6674, 0.5415], ["Ga", 0.3331, 0.9995, 0.5408], ["Ga", 0.1662, 0.1657, 0.5398], ["Ga", 0.3351, 0.5014, 0.5405], ["Ga", 0.5002, 0.8319, 0.5405], ["Ga", 0.4999, 0.3341, 0.5406], ["Ga", 0.6664, 0.6663, 0.5421], ["Ga", 0.8334, 0.0004, 0.5408], ["Ga", 0.6674, 0.1675, 0.5403], ["Ga", 0.8337, 0.5009, 0.5413], ["Ga", 1.0, 0.8328, 0.5422], ["Ga", 0.9999, 0.3342, 0.5401], ["N", 0.0, 0.5, 0.5273], ["N", 0.1667, 0.8333, 0.5273], ["N", 0.0, 0.0, 0.5273], ["N", 0.1667, 0.3333, 0.5273], ["N", 0.3333, 0.6667, 0.5273], ["N", 0.3333, 0.1667, 0.5273], ["N", 0.5, 0.5, 0.5273], ["N", 0.6667, 0.8333, 0.5273], ["N", 0.5, 0.0, 0.5273], ["N", 0.6667, 0.3333, 0.5273], ["N", 0.8333, 0.6667, 0.5273], ["N", 0.8333, 0.1667, 0.5273], ["Ga", 0.0, 0.5, 0.4857], ["Ga", 0.1667, 0.8333, 0.4857], ["Ga", 0.0, 0.0, 0.4857], ["Ga", 0.1667, 0.3333, 0.4857], ["Ga", 0.3333, 0.6667, 0.4857], ["Ga", 0.3333, 0.1667, 0.4857], ["Ga", 0.5, 0.5, 0.4857], ["Ga", 0.6667, 0.8333, 0.4857], ["Ga", 0.5, 0.0, 0.4857], ["Ga", 0.6667, 0.3333, 0.4857], ["Ga", 0.8333, 0.6667, 0.4857], ["Ga", 0.8333, 0.1667, 0.4857], ["N", 0.1667, 0.6667, 0.4721], ["N", 0.3333, 1.0, 0.4721], ["N", 0.1667, 0.1667, 0.4721], ["N", 0.3333, 0.5, 0.4721], ["N", 0.5, 0.8333, 0.4721], ["N", 0.5, 0.3333, 0.4721], ["N", 0.6667, 0.6667, 0.4721], ["N", 0.8333, 1.0, 0.4721], ["N", 0.6667, 0.1667, 0.4721], ["N", 0.8333, 0.5, 0.4721], ["N", 0.0, 0.8333, 0.4721], ["N", 1.0, 0.3333, 0.4721], ["Ga", 0.1667, 0.6667, 0.4305], ["Ga", 0.3333, 1.0, 0.4305], ["Ga", 0.1667, 0.1667, 0.4305], ["Ga", 0.3333, 0.5, 0.4305], ["Ga", 0.5, 0.8333, 0.4305], ["Ga", 0.5, 0.3333, 0.4305], ["Ga", 0.6667, 0.6667, 0.4305], ["Ga", 0.8333, 1.0, 0.4305], ["Ga", 0.6667, 0.1667, 0.4305], ["Ga", 0.8333, 0.5, 0.4305], ["Ga", 0.0, 0.8333, 0.4305], ["Ga", 1.0, 0.3333, 0.4305], ["N", 0.0, 0.5, 0.4169], ["N", 0.1667, 0.8333, 0.4169], ["N", 0.0, 0.0, 0.4169], ["N", 0.1667, 0.3333, 0.4169], ["N", 0.3333, 0.6667, 0.4169], ["N", 0.3333, 0.1667, 0.4169], ["N", 0.5, 0.5, 0.4169], ["N", 0.6667, 0.8333, 0.4169], ["N", 0.5, 0.0, 0.4169], ["N", 0.6667, 0.3333, 0.4169], ["N", 0.8333, 0.6667, 0.4169], ["N", 0.8333, 0.1667, 0.4169], ["Ga", 0.0, 0.5, 0.3753], ["Ga", 0.1667, 0.8333, 0.3753], ["Ga", 0.0, 0.0, 0.3753], ["Ga", 0.1667, 0.3333, 0.3753], ["Ga", 0.3333, 0.6667, 0.3753], ["Ga", 0.3333, 0.1667, 0.3753], ["Ga", 0.5, 0.5, 0.3753], ["Ga", 0.6667, 0.8333, 0.3753], ["Ga", 0.5, 0.0, 0.3753], ["Ga", 0.6667, 0.3333, 0.3753], ["Ga", 0.8333, 0.6667, 0.3753], ["Ga", 0.8333, 0.1667, 0.3753], ["N", 0.1667, 0.6667, 0.3617], ["N", 0.3333, 1.0, 0.3617], ["N", 0.1667, 0.1667, 0.3617], ["N", 0.3333, 0.5, 0.3617], ["N", 0.5, 0.8333, 0.3617], ["N", 0.5, 0.3333, 0.3617], ["N", 0.6667, 0.6667, 0.3617], ["N", 0.8333, 1.0, 0.3617], ["N", 0.6667, 0.1667, 0.3617], ["N", 0.8333, 0.5, 0.3617], ["N", 0.0, 0.8333, 0.3617], ["N", 1.0, 0.3333, 0.3617], ["H", 0.3333, 1.0, 0.3401], ["H", 0.1667, 0.1667, 0.3401], ["H", 0.3333, 0.5, 0.3401], ["H", 0.5, 0.8333, 0.3401], ["H", 0.6667, 0.6667, 0.3401], ["H", 0.6667, 0.1667, 0.3401], ["H", 0.8333, 0.5, 0.3401], ["H", 0.0, 0.8333, 0.3401], ["H", 1.0, 0.3333, 0.3401], ["Ga", 0.994, 0.506, 0.0008], ["Ga", 0.1678, 0.8348, 0.9989], ["Ga", 0.999, 0.9981, 0.0012], ["Ga", 0.1657, 0.3317, 0.0008], ["Ga", 0.3277, 0.6595, 0.9972], ["Ga", 0.3308, 0.1671, 0.0018], ["Ga", 0.4984, 0.501, 0.9992], ["Ga", 0.6713, 0.8316, 0.9995], ["Ga", 0.4995, 0.9987, 0.0073], ["Ga", 0.6639, 0.3337, 0.0013], ["Ga", 0.8301, 0.6637, 0.9998], ["Ga", 0.8348, 0.1678, 0.0], ["N", 0.1678, 0.6681, 0.0129], ["N", 0.334, 0.0014, 0.0144], ["N", 0.1633, 0.164, 0.0149], ["N", 0.3319, 0.4985, 0.0137], ["N", 0.4993, 0.8294, 0.0115], ["N", 0.4973, 0.3341, 0.0138], ["N", 0.6649, 0.6652, 0.0138], ["N", 0.8328, 0.9998, 0.0143], ["N", 0.6667, 0.1668, 0.0139], ["N", 0.8275, 0.499, 0.0152], ["N", 0.9981, 0.8308, 0.0131], ["N", 0.9993, 0.3381, 0.0129], ["Ga", 0.1673, 0.6669, 0.0546], ["Ga", 0.3315, 0.9999, 0.0562], ["Ga", 0.1659, 0.1664, 0.0558], ["Ga", 0.3335, 0.4998, 0.0549], ["Ga", 0.4998, 0.8302, 0.0552], ["Ga", 0.4998, 0.3343, 0.0552], ["Ga", 0.6667, 0.666, 0.055], ["Ga", 0.8334, 0.9998, 0.0554], ["Ga", 0.6686, 0.1685, 0.056], ["Ga", 0.8331, 0.5005, 0.0559], ["Ga", 0.9994, 0.8326, 0.0548], ["Ga", 0.0004, 0.3345, 0.0549], ["N", 0.0, 0.5, 0.0688], ["N", 0.1667, 0.8333, 0.0688], ["N", 0.0, 0.0, 0.0688], ["N", 0.1667, 0.3333, 0.0688], ["N", 0.3333, 0.6667, 0.0688], ["N", 0.3333, 0.1667, 0.0688], ["N", 0.5, 0.5, 0.0688], ["N", 0.6667, 0.8333, 0.0688], ["N", 0.5, 0.0, 0.0688], ["N", 0.6667, 0.3333, 0.0688], ["N", 0.8333, 0.6667, 0.0688], ["N", 0.8333, 0.1667, 0.0688], ["Ga", 0.0, 0.5, 0.1103], ["Ga", 0.1667, 0.8333, 0.1103], ["Ga", 0.0, 0.0, 0.1103], ["Ga", 0.1667, 0.3333, 0.1103], ["Ga", 0.3333, 0.6667, 0.1103], ["Ga", 0.3333, 0.1667, 0.1103], ["Ga", 0.5, 0.5, 0.1103], ["Ga", 0.6667, 0.8333, 0.1103], ["Ga", 0.5, 0.0, 0.1103], ["Ga", 0.6667, 0.3333, 0.1103], ["Ga", 0.8333, 0.6667, 0.1103], ["Ga", 0.8333, 0.1667, 0.1103], ["N", 0.1667, 0.6667, 0.1239], ["N", 0.3333, 1.0, 0.1239], ["N", 0.1667, 0.1667, 0.1239], ["N", 0.3333, 0.5, 0.1239], ["N", 0.5, 0.8333, 0.1239], ["N", 0.5, 0.3333, 0.1239], ["N", 0.6667, 0.6667, 0.1239], ["N", 0.8333, 1.0, 0.1239], ["N", 0.6667, 0.1667, 0.1239], ["N", 0.8333, 0.5, 0.1239], ["N", 0.0, 0.8333, 0.1239], ["N", 1.0, 0.3333, 0.1239], ["Ga", 0.1667, 0.6667, 0.1655], ["Ga", 0.3333, 1.0, 0.1655], ["Ga", 0.1667, 0.1667, 0.1655], ["Ga", 0.3333, 0.5, 0.1655], ["Ga", 0.5, 0.8333, 0.1655], ["Ga", 0.5, 0.3333, 0.1655], ["Ga", 0.6667, 0.6667, 0.1655], ["Ga", 0.8333, 1.0, 0.1655], ["Ga", 0.6667, 0.1667, 0.1655], ["Ga", 0.8333, 0.5, 0.1655], ["Ga", 0.0, 0.8333, 0.1655], ["Ga", 1.0, 0.3333, 0.1655], ["N", 0.0, 0.5, 0.1791], ["N", 0.1667, 0.8333, 0.1791], ["N", 0.0, 0.0, 0.1791], ["N", 0.1667, 0.3333, 0.1791], ["N", 0.3333, 0.6667, 0.1791], ["N", 0.3333, 0.1667, 0.1791], ["N", 0.5, 0.5, 0.1791], ["N", 0.6667, 0.8333, 0.1791], ["N", 0.5, 0.0, 0.1791], ["N", 0.6667, 0.3333, 0.1791], ["N", 0.8333, 0.6667, 0.1791], ["N", 0.8333, 0.1667, 0.1791], ["Ga", 0.0, 0.5, 0.2207], ["Ga", 0.1667, 0.8333, 0.2207], ["Ga", 0.0, 0.0, 0.2207], ["Ga", 0.1667, 0.3333, 0.2207], ["Ga", 0.3333, 0.6667, 0.2207], ["Ga", 0.3333, 0.1667, 0.2207], ["Ga", 0.5, 0.5, 0.2207], ["Ga", 0.6667, 0.8333, 0.2207], ["Ga", 0.5, 0.0, 0.2207], ["Ga", 0.6667, 0.3333, 0.2207], ["Ga", 0.8333, 0.6667, 0.2207], ["Ga", 0.8333, 0.1667, 0.2207], ["N", 0.1667, 0.6667, 0.2343], ["N", 0.3333, 1.0, 0.2343], ["N", 0.1667, 0.1667, 0.2343], ["N", 0.3333, 0.5, 0.2343], ["N", 0.5, 0.8333, 0.2343], ["N", 0.5, 0.3333, 0.2343], ["N", 0.6667, 0.6667, 0.2343], ["N", 0.8333, 1.0, 0.2343], ["N", 0.6667, 0.1667, 0.2343], ["N", 0.8333, 0.5, 0.2343], ["N", 0.0, 0.8333, 0.2343], ["N", 1.0, 0.3333, 0.2343], ["H", 0.3333, 1.0, 0.256], ["H", 0.1667, 0.1667, 0.256], ["H", 0.3333, 0.5, 0.256], ["H", 0.5, 0.8333, 0.256], ["H", 0.6667, 0.6667, 0.256], ["H", 0.6667, 0.1667, 0.256], ["H", 0.8333, 0.5, 0.256], ["H", 0.0, 0.8333, 0.256], ["H", 1.0, 0.3333, 0.256], ["O", 0.5232, 0.9858, 0.631], ["La", 0.8058, 0.4524, 0.6655], ["O", 0.1267, 0.103, 0.7616], ["Al", 0.5428, 0.4396, 0.759], ["O", 0.0483, 0.3281, 0.8883], ["O", 0.2612, 0.3435, 0.8562], ["La", 0.4646, 0.1038, 0.6559], ["Al", 0.7905, 0.4759, 0.943], ["O", 0.8403, 0.0645, 0.6846], ["Al", 0.8433, 0.0337, 0.6481], ["La", 0.0089, 0.848, 0.6617], ["O", 0.4682, 0.0896, 0.9084], ["Al", 0.1626, 0.1603, 0.9481], ["Al", 0.9958, 0.3635, 0.7429], ["O", 0.8131, 0.6413, 0.9604], ["O", 0.9922, 0.2692, 0.8235], ["O", 0.0408, 0.5812, 0.8484], ["Al", 0.8442, 0.0072, 0.9482], ["La", 0.2155, 0.0105, 0.798], ["La", 0.6699, 0.2481, 0.7532], ["O", 0.2641, 0.3499, 0.7972], ["O", 0.4345, 0.1152, 0.827], ["O", 0.5715, 0.3564, 0.7885], ["Al", 0.0129, 0.7265, 0.8501], ["O", 0.3111, 0.4579, 0.9108], ["Al", 0.4138, 0.575, 0.9379], ["O", 0.6752, 0.0978, 0.8644], ["O", 0.1507, 0.3522, 0.7368], ["O", 0.3111, 0.1686, 0.6331], ["La", 0.4846, 0.2836, 0.9293], ["O", 0.0097, 0.4881, 0.6357], ["La", 0.0511, 0.7497, 0.9267], ["O", 0.3127, 0.1697, 0.9629], ["Al", 0.4898, 0.6729, 0.7351], ["O", 0.6898, 0.4694, 0.7388], ["O", 0.6588, 0.2214, 0.6845], ["O", 0.1751, 0.8396, 0.7544], ["O", 0.9952, 0.6568, 0.6887], ["O", 0.1702, 0.3264, 0.6314], ["O", 0.4753, 0.8174, 0.6825], ["O", 0.4636, 0.4653, 0.6376], ["O", 0.3465, 0.8556, 0.7967], ["O", 0.3948, 0.8516, 0.8665], ["O", 0.0041, 0.0169, 0.9604], ["La", 0.5935, 0.9389, 0.9003], ["La", 0.051, 0.4119, 0.9348], ["Al", 0.8497, 0.1746, 0.8006], ["O", 0.6543, 0.0454, 0.7247], ["La", 0.84, 0.332, 0.8672], ["O", 0.668, 0.5091, 0.9186], ["La", 0.7838, 0.7882, 0.809], ["O", 0.3797, 0.3112, 0.7449], ["Al", 0.4103, 0.5317, 0.8037], ["O", 0.3144, 0.6032, 0.8182], ["O", 0.7104, 0.2167, 0.8064], ["O", 0.5099, 0.5218, 0.9601], ["O", 0.836, 0.1503, 0.9619], ["O", 0.8479, 0.7124, 0.8515], ["O", 0.7612, 0.9884, 0.8014], ["O", 0.0153, 0.5161, 0.7584], ["Al", 0.1452, 0.256, 0.8277], ["La", 0.2328, 0.6942, 0.6687], ["O", 0.1005, 0.0785, 0.831], ["O", 0.8624, 0.7989, 0.765], ["La", 0.1384, 0.6315, 0.7993], ["O", 0.1023, 0.8502, 0.8775], ["O", 0.5656, 0.5959, 0.8229], ["O", 0.489, 0.5732, 0.7668], ["O", 0.6579, 0.3324, 0.9623], ["Al", 0.7014, 0.6826, 0.9368], ["O", 0.6564, 0.7663, 0.7202], ["La", 0.9185, 0.9486, 0.8782], ["O", 0.1859, 0.1653, 0.9103], ["La", 0.5553, 0.6839, 0.6652], ["O", 0.704, 0.8727, 0.6359], ["O", 0.1233, 0.426, 0.68], ["O", 0.5588, 0.6934, 0.9165], ["La", 0.9439, 0.6797, 0.7364], ["O", 0.8271, 0.0288, 0.9123], ["O", 0.8796, 0.3206, 0.7148], ["Al", 0.7656, 0.1614, 0.6981], ["O", 0.9597, 0.5208, 0.9626], ["O", 0.8793, 0.2009, 0.6353], ["O", 0.9851, 0.0163, 0.6357], ["O", 0.1611, 0.3071, 0.9619], ["O", 0.8921, 0.2189, 0.7649], ["La", 0.3328, 0.0294, 0.8713], ["O", 0.7161, 0.8377, 0.961], ["Al", 0.5902, 0.2787, 0.8197], ["La", 0.8567, 0.9639, 0.7354], ["O", 0.1552, 0.626, 0.9093], ["O", 0.3871, 0.5583, 0.7078], ["O", 0.0644, 0.7916, 0.8153], ["O", 0.8243, 0.6553, 0.639], ["O", 0.8476, 0.784, 0.9125], ["Al", 0.3071, 0.3113, 0.6479], ["O", 0.3553, 0.6538, 0.6358], ["O", 0.1844, 0.8602, 0.9614], ["O", 0.3176, 0.6268, 0.9591], ["O", 0.3567, 0.9556, 0.7002], ["O", 0.0153, 0.9168, 0.7101], ["Al", 0.4895, 0.9178, 0.7114], ["O", 0.4346, 0.0679, 0.7553], ["O", 0.2736, 0.2782, 0.6848], ["O", 0.6555, 0.3775, 0.8509], ["O", 0.8482, 0.4149, 0.9134], ["O", 0.6455, 0.3216, 0.6333], ["O", 0.1878, 0.839, 0.6376], ["Al", 0.1974, 0.3094, 0.8908], ["La", 0.249, 0.601, 0.8708], ["Al", 0.0433, 0.3545, 0.6471], ["O", 0.6865, 0.8393, 0.8617], ["Al", 0.2265, 0.2853, 0.7617], ["O", 0.4238, 0.7956, 0.7417], ["La", 0.5525, 0.9481, 0.8268], ["Al", 0.2363, 0.3983, 0.7021], ["La", 0.6309, 0.5869, 0.8713], ["La", 0.2554, 0.0731, 0.7224], ["Al", 0.3509, 0.8858, 0.7605]]}, "structure_after_r2scan": {"lattice_angstrom": [[9.567, 5.524, 0.0], [-9.567, 5.524, 0.0], [0.0, 0.0, 47.074]], "sites_fractional": [["Ga", 0.0027, 0.5032, 0.5957], ["Ga", 0.1741, 0.8353, 0.5982], ["Ga", 0.0003, 0.0045, 0.5965], ["Ga", 0.1702, 0.3333, 0.5919], ["Ga", 0.3376, 0.6649, 0.5972], ["Ga", 0.3325, 0.1669, 0.5944], ["Ga", 0.4966, 0.4954, 0.5982], ["Ga", 0.6696, 0.838, 0.5966], ["Ga", 0.5101, 0.9991, 0.5933], ["Ga", 0.6636, 0.332, 0.5951], ["Ga", 0.8305, 0.6637, 0.5991], ["Ga", 0.8362, 0.1745, 0.5945], ["N", 0.1709, 0.6688, 0.5833], ["N", 0.3381, 0.001, 0.5829], ["N", 0.1654, 0.1637, 0.5809], ["N", 0.3368, 0.5006, 0.5816], ["N", 0.5018, 0.8279, 0.5814], ["N", 0.4985, 0.3345, 0.5817], ["N", 0.6653, 0.6655, 0.5847], ["N", 0.8346, 0.0048, 0.5822], ["N", 0.6725, 0.1721, 0.5805], ["N", 0.8348, 0.5018, 0.5831], ["N", 0.0017, 0.834, 0.5851], ["N", 0.0039, 0.338, 0.5814], ["Ga", 0.1679, 0.6674, 0.5416], ["Ga", 0.3334, 0.9997, 0.5412], ["Ga", 0.1661, 0.1655, 0.5401], ["Ga", 0.3352, 0.5014, 0.5407], ["Ga", 0.5002, 0.8317, 0.5407], ["Ga", 0.4999, 0.3343, 0.5408], ["Ga", 0.6662, 0.666, 0.5422], ["Ga", 0.8333, 0.0005, 0.5409], ["Ga", 0.6677, 0.1678, 0.54], ["Ga", 0.8336, 0.5007, 0.5415], ["Ga", 0.0001, 0.8329, 0.5424], ["Ga", 0.0001, 0.3342, 0.5402], ["N", 0.0, 0.5, 0.5273], ["N", 0.1667, 0.8333, 0.5273], ["N", 0.0, 0.0, 0.5273], ["N", 0.1667, 0.3333, 0.5273], ["N", 0.3333, 0.6667, 0.5273], ["N", 0.3333, 0.1667, 0.5273], ["N", 0.5, 0.5, 0.5273], ["N", 0.6667, 0.8333, 0.5273], ["N", 0.5, 0.0, 0.5273], ["N", 0.6667, 0.3333, 0.5273], ["N", 0.8333, 0.6667, 0.5273], ["N", 0.8333, 0.1667, 0.5273], ["Ga", 0.0, 0.5, 0.4857], ["Ga", 0.1667, 0.8333, 0.4857], ["Ga", 0.0, 0.0, 0.4857], ["Ga", 0.1667, 0.3333, 0.4857], ["Ga", 0.3333, 0.6667, 0.4857], ["Ga", 0.3333, 0.1667, 0.4857], ["Ga", 0.5, 0.5, 0.4857], ["Ga", 0.6667, 0.8333, 0.4857], ["Ga", 0.5, 0.0, 0.4857], ["Ga", 0.6667, 0.3333, 0.4857], ["Ga", 0.8333, 0.6667, 0.4857], ["Ga", 0.8333, 0.1667, 0.4857], ["N", 0.1667, 0.6667, 0.4721], ["N", 0.3333, 1.0, 0.4721], ["N", 0.1667, 0.1667, 0.4721], ["N", 0.3333, 0.5, 0.4721], ["N", 0.5, 0.8333, 0.4721], ["N", 0.5, 0.3333, 0.4721], ["N", 0.6667, 0.6667, 0.4721], ["N", 0.8333, 1.0, 0.4721], ["N", 0.6667, 0.1667, 0.4721], ["N", 0.8333, 0.5, 0.4721], ["N", 0.0, 0.8333, 0.4721], ["N", 1.0, 0.3333, 0.4721], ["Ga", 0.1667, 0.6667, 0.4305], ["Ga", 0.3333, 1.0, 0.4305], ["Ga", 0.1667, 0.1667, 0.4305], ["Ga", 0.3333, 0.5, 0.4305], ["Ga", 0.5, 0.8333, 0.4305], ["Ga", 0.5, 0.3333, 0.4305], ["Ga", 0.6667, 0.6667, 0.4305], ["Ga", 0.8333, 1.0, 0.4305], ["Ga", 0.6667, 0.1667, 0.4305], ["Ga", 0.8333, 0.5, 0.4305], ["Ga", 0.0, 0.8333, 0.4305], ["Ga", 1.0, 0.3333, 0.4305], ["N", 0.0, 0.5, 0.4169], ["N", 0.1667, 0.8333, 0.4169], ["N", 0.0, 0.0, 0.4169], ["N", 0.1667, 0.3333, 0.4169], ["N", 0.3333, 0.6667, 0.4169], ["N", 0.3333, 0.1667, 0.4169], ["N", 0.5, 0.5, 0.4169], ["N", 0.6667, 0.8333, 0.4169], ["N", 0.5, 0.0, 0.4169], ["N", 0.6667, 0.3333, 0.4169], ["N", 0.8333, 0.6667, 0.4169], ["N", 0.8333, 0.1667, 0.4169], ["Ga", 0.0, 0.5, 0.3753], ["Ga", 0.1667, 0.8333, 0.3753], ["Ga", 0.0, 0.0, 0.3753], ["Ga", 0.1667, 0.3333, 0.3753], ["Ga", 0.3333, 0.6667, 0.3753], ["Ga", 0.3333, 0.1667, 0.3753], ["Ga", 0.5, 0.5, 0.3753], ["Ga", 0.6667, 0.8333, 0.3753], ["Ga", 0.5, 0.0, 0.3753], ["Ga", 0.6667, 0.3333, 0.3753], ["Ga", 0.8333, 0.6667, 0.3753], ["Ga", 0.8333, 0.1667, 0.3753], ["N", 0.1667, 0.6667, 0.3617], ["N", 0.3333, 1.0, 0.3617], ["N", 0.1667, 0.1667, 0.3617], ["N", 0.3333, 0.5, 0.3617], ["N", 0.5, 0.8333, 0.3617], ["N", 0.5, 0.3333, 0.3617], ["N", 0.6667, 0.6667, 0.3617], ["N", 0.8333, 1.0, 0.3617], ["N", 0.6667, 0.1667, 0.3617], ["N", 0.8333, 0.5, 0.3617], ["N", 0.0, 0.8333, 0.3617], ["N", 1.0, 0.3333, 0.3617], ["H", 0.3333, 1.0, 0.3401], ["H", 0.1667, 0.1667, 0.3401], ["H", 0.3333, 0.5, 0.3401], ["H", 0.5, 0.8333, 0.3401], ["H", 0.6667, 0.6667, 0.3401], ["H", 0.6667, 0.1667, 0.3401], ["H", 0.8333, 0.5, 0.3401], ["H", 0.0, 0.8333, 0.3401], ["H", 1.0, 0.3333, 0.3401], ["Ga", 0.9928, 0.505, 0.0003], ["Ga", 0.1666, 0.8338, 0.9981], ["Ga", 0.9987, 0.9973, 0.0007], ["Ga", 0.1648, 0.3306, 0.0004], ["Ga", 0.3257, 0.6582, 0.9972], ["Ga", 0.3303, 0.1669, 0.0015], ["Ga", 0.4983, 0.5022, 0.999], ["Ga", 0.6706, 0.8307, 0.9992], ["Ga", 0.4988, 0.998, 0.0068], ["Ga", 0.663, 0.3326, 0.0013], ["Ga", 0.829, 0.6625, 0.9994], ["Ga", 0.8339, 0.1667, 0.9998], ["N", 0.1663, 0.6675, 0.0129], ["N", 0.3331, 0.0006, 0.0141], ["N", 0.1626, 0.1632, 0.0148], ["N", 0.3309, 0.4974, 0.0136], ["N", 0.4985, 0.8286, 0.0115], ["N", 0.4969, 0.3345, 0.0137], ["N", 0.6652, 0.6652, 0.0139], ["N", 0.8327, 0.9989, 0.0141], ["N", 0.6662, 0.1659, 0.014], ["N", 0.8268, 0.4985, 0.0151], ["N", 0.9971, 0.83, 0.0129], ["N", 0.9989, 0.3373, 0.0128], ["Ga", 0.1669, 0.6668, 0.0543], ["Ga", 0.3313, 0.9998, 0.0559], ["Ga", 0.1656, 0.1664, 0.0556], ["Ga", 0.3333, 0.4995, 0.0547], ["Ga", 0.4997, 0.8301, 0.0549], ["Ga", 0.4997, 0.3345, 0.055], ["Ga", 0.6668, 0.666, 0.0549], ["Ga", 0.8335, 0.9997, 0.0551], ["Ga", 0.6685, 0.1683, 0.0559], ["Ga", 0.833, 0.5006, 0.0557], ["Ga", 0.9992, 0.8325, 0.0545], ["Ga", 0.0004, 0.3346, 0.0546], ["N", 0.0, 0.5, 0.0688], ["N", 0.1667, 0.8333, 0.0688], ["N", 0.0, 0.0, 0.0688], ["N", 0.1667, 0.3333, 0.0688], ["N", 0.3333, 0.6667, 0.0688], ["N", 0.3333, 0.1667, 0.0688], ["N", 0.5, 0.5, 0.0688], ["N", 0.6667, 0.8333, 0.0688], ["N", 0.5, 0.0, 0.0688], ["N", 0.6667, 0.3333, 0.0688], ["N", 0.8333, 0.6667, 0.0688], ["N", 0.8333, 0.1667, 0.0688], ["Ga", 0.0, 0.5, 0.1103], ["Ga", 0.1667, 0.8333, 0.1103], ["Ga", 0.0, 0.0, 0.1103], ["Ga", 0.1667, 0.3333, 0.1103], ["Ga", 0.3333, 0.6667, 0.1103], ["Ga", 0.3333, 0.1667, 0.1103], ["Ga", 0.5, 0.5, 0.1103], ["Ga", 0.6667, 0.8333, 0.1103], ["Ga", 0.5, 0.0, 0.1103], ["Ga", 0.6667, 0.3333, 0.1103], ["Ga", 0.8333, 0.6667, 0.1103], ["Ga", 0.8333, 0.1667, 0.1103], ["N", 0.1667, 0.6667, 0.1239], ["N", 0.3333, 1.0, 0.1239], ["N", 0.1667, 0.1667, 0.1239], ["N", 0.3333, 0.5, 0.1239], ["N", 0.5, 0.8333, 0.1239], ["N", 0.5, 0.3333, 0.1239], ["N", 0.6667, 0.6667, 0.1239], ["N", 0.8333, 1.0, 0.1239], ["N", 0.6667, 0.1667, 0.1239], ["N", 0.8333, 0.5, 0.1239], ["N", 0.0, 0.8333, 0.1239], ["N", 1.0, 0.3333, 0.1239], ["Ga", 0.1667, 0.6667, 0.1655], ["Ga", 0.3333, 1.0, 0.1655], ["Ga", 0.1667, 0.1667, 0.1655], ["Ga", 0.3333, 0.5, 0.1655], ["Ga", 0.5, 0.8333, 0.1655], ["Ga", 0.5, 0.3333, 0.1655], ["Ga", 0.6667, 0.6667, 0.1655], ["Ga", 0.8333, 1.0, 0.1655], ["Ga", 0.6667, 0.1667, 0.1655], ["Ga", 0.8333, 0.5, 0.1655], ["Ga", 0.0, 0.8333, 0.1655], ["Ga", 1.0, 0.3333, 0.1655], ["N", 0.0, 0.5, 0.1791], ["N", 0.1667, 0.8333, 0.1791], ["N", 0.0, 0.0, 0.1791], ["N", 0.1667, 0.3333, 0.1791], ["N", 0.3333, 0.6667, 0.1791], ["N", 0.3333, 0.1667, 0.1791], ["N", 0.5, 0.5, 0.1791], ["N", 0.6667, 0.8333, 0.1791], ["N", 0.5, 0.0, 0.1791], ["N", 0.6667, 0.3333, 0.1791], ["N", 0.8333, 0.6667, 0.1791], ["N", 0.8333, 0.1667, 0.1791], ["Ga", 0.0, 0.5, 0.2207], ["Ga", 0.1667, 0.8333, 0.2207], ["Ga", 0.0, 0.0, 0.2207], ["Ga", 0.1667, 0.3333, 0.2207], ["Ga", 0.3333, 0.6667, 0.2207], ["Ga", 0.3333, 0.1667, 0.2207], ["Ga", 0.5, 0.5, 0.2207], ["Ga", 0.6667, 0.8333, 0.2207], ["Ga", 0.5, 0.0, 0.2207], ["Ga", 0.6667, 0.3333, 0.2207], ["Ga", 0.8333, 0.6667, 0.2207], ["Ga", 0.8333, 0.1667, 0.2207], ["N", 0.1667, 0.6667, 0.2343], ["N", 0.3333, 1.0, 0.2343], ["N", 0.1667, 0.1667, 0.2343], ["N", 0.3333, 0.5, 0.2343], ["N", 0.5, 0.8333, 0.2343], ["N", 0.5, 0.3333, 0.2343], ["N", 0.6667, 0.6667, 0.2343], ["N", 0.8333, 1.0, 0.2343], ["N", 0.6667, 0.1667, 0.2343], ["N", 0.8333, 0.5, 0.2343], ["N", 0.0, 0.8333, 0.2343], ["N", 1.0, 0.3333, 0.2343], ["H", 0.3333, 1.0, 0.256], ["H", 0.1667, 0.1667, 0.256], ["H", 0.3333, 0.5, 0.256], ["H", 0.5, 0.8333, 0.256], ["H", 0.6667, 0.6667, 0.256], ["H", 0.6667, 0.1667, 0.256], ["H", 0.8333, 0.5, 0.256], ["H", 0.0, 0.8333, 0.256], ["H", 1.0, 0.3333, 0.256], ["O", 0.5528, 0.0015, 0.6299], ["La", 0.8006, 0.444, 0.6658], ["O", 0.1181, 0.1007, 0.7618], ["Al", 0.5335, 0.4382, 0.7589], ["O", 0.0381, 0.3159, 0.8885], ["O", 0.2556, 0.3556, 0.856], ["La", 0.4587, 0.0879, 0.6552], ["Al", 0.7847, 0.472, 0.943], ["O", 0.8297, 0.0589, 0.6845], ["Al", 0.8381, 0.0296, 0.6482], ["La", 0.0038, 0.843, 0.6617], ["O", 0.4653, 0.0757, 0.9091], ["Al", 0.1629, 0.1603, 0.9476], ["Al", 0.9857, 0.3602, 0.7425], ["O", 0.8078, 0.637, 0.9602], ["O", 0.9818, 0.2651, 0.8234], ["O", 0.0325, 0.5777, 0.8473], ["Al", 0.8421, 0.005, 0.9479], ["La", 0.2105, 0.0135, 0.7986], ["La", 0.661, 0.2479, 0.7532], ["O", 0.2552, 0.3464, 0.7974], ["O", 0.4271, 0.1168, 0.8274], ["O", 0.5641, 0.356, 0.7885], ["Al", 0.0065, 0.7235, 0.8494], ["O", 0.3011, 0.4571, 0.911], ["Al", 0.407, 0.5742, 0.9376], ["O", 0.6652, 0.0962, 0.8638], ["O", 0.1411, 0.3492, 0.7369], ["O", 0.315, 0.1701, 0.6336], ["La", 0.4834, 0.27, 0.9286], ["O", 0.0077, 0.4838, 0.6355], ["La", 0.0436, 0.742, 0.9256], ["O", 0.3119, 0.1697, 0.9629], ["Al", 0.475, 0.6701, 0.7351], ["O", 0.6787, 0.4664, 0.7382], ["O", 0.6471, 0.213, 0.6847], ["O", 0.1641, 0.8351, 0.7551], ["O", 0.9886, 0.6516, 0.6886], ["O", 0.1711, 0.3258, 0.6315], ["O", 0.4658, 0.8275, 0.6811], ["O", 0.4635, 0.4689, 0.6378], ["O", 0.3411, 0.859, 0.7966], ["O", 0.3917, 0.8433, 0.8661], ["O", 0.0033, 0.0173, 0.96], ["La", 0.591, 0.9334, 0.8997], ["La", 0.0459, 0.4088, 0.9339], ["Al", 0.8411, 0.1724, 0.8], ["O", 0.6447, 0.0412, 0.7251], ["La", 0.8349, 0.3295, 0.8664], ["O", 0.655, 0.499, 0.9192], ["La", 0.7698, 0.7824, 0.8091], ["O", 0.37, 0.3115, 0.7447], ["Al", 0.3992, 0.5282, 0.8038], ["O", 0.3033, 0.6016, 0.817], ["O", 0.7017, 0.2142, 0.8062], ["O", 0.5122, 0.5329, 0.9602], ["O", 0.8325, 0.1471, 0.9618], ["O", 0.842, 0.7086, 0.8507], ["O", 0.7534, 0.9859, 0.7997], ["O", 0.0039, 0.5125, 0.7578], ["Al", 0.1376, 0.2577, 0.8283], ["La", 0.2197, 0.682, 0.6702], ["O", 0.0978, 0.0826, 0.8331], ["O", 0.8437, 0.7906, 0.7645], ["La", 0.1304, 0.6347, 0.798], ["O", 0.0954, 0.8458, 0.8771], ["O", 0.5525, 0.5914, 0.8234], ["O", 0.477, 0.5714, 0.7667], ["O", 0.655, 0.3273, 0.9625], ["Al", 0.691, 0.6752, 0.9371], ["O", 0.6387, 0.7618, 0.719], ["La", 0.9167, 0.9451, 0.8775], ["O", 0.1903, 0.1668, 0.9099], ["La", 0.5469, 0.6884, 0.6663], ["O", 0.7048, 0.8645, 0.6359], ["O", 0.1117, 0.4169, 0.6801], ["O", 0.5511, 0.6903, 0.916], ["La", 0.9336, 0.6774, 0.7364], ["O", 0.8259, 0.0243, 0.912], ["O", 0.87, 0.3167, 0.7142], ["Al", 0.7558, 0.1557, 0.6983], ["O", 0.9546, 0.5164, 0.9625], ["O", 0.8783, 0.1976, 0.6348], ["O", 0.9829, 0.0149, 0.6358], ["O", 0.1591, 0.3057, 0.9616], ["O", 0.8823, 0.2158, 0.7643], ["La", 0.33, 0.0182, 0.8714], ["O", 0.7137, 0.8362, 0.9607], ["Al", 0.5833, 0.2781, 0.8198], ["La", 0.8419, 0.9592, 0.7361], ["O", 0.1467, 0.6205, 0.9084], ["O", 0.3694, 0.5618, 0.7073], ["O", 0.0597, 0.7939, 0.8152], ["O", 0.8251, 0.6505, 0.6386], ["O", 0.8336, 0.7698, 0.9112], ["Al", 0.309, 0.3124, 0.6484], ["O", 0.3474, 0.6539, 0.6358], ["O", 0.1777, 0.8567, 0.9607], ["O", 0.3117, 0.6253, 0.9592], ["O", 0.3449, 0.9557, 0.7005], ["O", 0.0011, 0.9112, 0.7097], ["Al", 0.4787, 0.9182, 0.7115], ["O", 0.424, 0.0677, 0.7549], ["O", 0.2711, 0.2799, 0.6851], ["O", 0.6506, 0.3772, 0.8511], ["O", 0.844, 0.4175, 0.9129], ["O", 0.6426, 0.3163, 0.6331], ["O", 0.1895, 0.8384, 0.6379], ["Al", 0.1937, 0.3083, 0.8906], ["La", 0.2428, 0.5946, 0.8692], ["Al", 0.0405, 0.3492, 0.6468], ["O", 0.6868, 0.842, 0.8602], ["Al", 0.2169, 0.283, 0.7619], ["O", 0.4108, 0.794, 0.7412], ["La", 0.5475, 0.9457, 0.8261], ["Al", 0.2273, 0.3949, 0.7024], ["La", 0.6293, 0.5854, 0.8719], ["La", 0.2438, 0.0716, 0.7221], ["Al", 0.3413, 0.8863, 0.7604]]}, "definitions": "The barrier for holes is the channel's valence edge less the insulator's, and that for electrons is the insulator's conduction edge less the channel's. By our own rule, the glass's valence edge passes over one filled level for every 20 anions, which in oxides usually puts it 0.2 to 0.7 eV under the highest, and with nitrogen can put it further. Its conduction edge passes over up to as many empty levels that are spread over fewer than ten atoms.", "run_times": ["r²SCAN and HSE06 on the channel's crystal (4 atoms): 11 s on 16 vCPUs (Intel Xeon).", "melt, quench and vibrations of the glass with PET-MAD, 6 runs (105 atoms): 854 to 948 s each on 4 vCPUs (Intel Xeon).", "r²SCAN relaxation of the glass in the DFT code, 6 runs (105 atoms): 147 to 746 s each on 16 vCPUs (AMD EPYC, Intel Xeon).", "levels of the glass in the DFT code, once with HSE06 and twice with dielectric-dependent PBE0, 6 runs (105 atoms): 318 to 396 s each on 16 vCPUs (AMD EPYC, Intel Xeon).", "melt and quench of the insulator on the channel with PET-MAD, 10 runs (287 atoms): 740 to 1,982 s each on 16 vCPUs (AMD EPYC, Intel Xeon).", "r²SCAN relaxation of the stack in the DFT code, 10 runs (377 atoms): 359 to 1,280 s each on 16 vCPUs (AMD EPYC, Intel Xeon)."]}